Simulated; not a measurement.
{"material": "Y₃Ge₅ on 4H-SiC(000-1)", "family": "contacts to silicon carbide", "design": {"semiconductor": "4H-SiC", "face": "(000-1)", "contact": "Y3Ge5"}, "name": "Y₃Ge₅ on 4H-SiC(000-1)", "semiconductor": "4H-SiC", "semiconductor_face": "(000-1)", "contact": "Y3Ge5", "contact_structure": "AlB₂ type with ordered vacancies", "contact_space_group": "P-62m", "spin": "none, so any magnetic order is left out", "terminating_element": null, "segregated_element": null, "method": "Periodic cells of alternating semiconductor and contact, each with two interfaces and its own orientation of the contact, which takes the strain. The learned potential PET-MAD chose each cell's endings and arrangement. Our DFT code then relaxed all but the semiconductor's middle in r²SCAN (PAW, 480 eV). A barrier joins r²SCAN's Fermi level to the bulk's HSE06 band edges through the electrostatic potential in that middle, with spin–orbit coupling in the valence edge. It is the named face's, and the interface energy is the mean of that face's and the opposite one's. The interface energy is against the bulk semiconductor and the strained contact, whose strain energy is the learned potential's, at the chemical potentials given, which are in the middle of any range that is left free, and against the pure element for any added atoms. That with no reservoir has each cell at the potentials that favour it least, of those that the two crystals allow. A relaxation has settled once its forces are under 0.12 eV/Å and the next step promises under 0.03 eV, or once they are under 0.35 eV/Å and two steps have gained under 0.03 eV.", "check_against_measurements": {"summary": "This method failed its comparison with measurements on such contacts. Against 8 published barriers of cleanly laid or reacted contacts on bare 6H-SiC, it was 0.39 eV off (root mean square), and 0.18 eV too high on average. Seven more, on oxygen-covered 3C-SiC, were 0.71 eV too low. Over all 15, the difference between two contacts was 0.51 eV off, which is worse than the 0.41 eV of predicting none, and had the right sign in only 12 of 23 pairs that differ by 0.2 eV or more. Most compounds, and interface energies, are unchecked. The calculated gaps are 0.11 to 0.14 eV under the measured ones in Hara's thesis (Kyoto University). So these values are this method's, and aren't known to be a real contact's.", "properties": {}}, "notes": ["on this polar face the barrier is rough, as the potential's slope in the semiconductor's middle is followed in a straight line to the face", "every interface is clean and at 0 K; the search lets the outer 3 to 4 Å of each crystal mix, which for a reactive metal can take up most or all of the contact, as that may be only 11 Å thick", "the search is short and can miss the lowest arrangement, and the barriers have no image lowering or band bending", "the k-mesh is shifted to leave out the zone's centre, so states at a band's very edge aren't sampled; a negative barrier means that the Fermi level lies in the band, and its size is rough", "VASP supplied the band edges' small steps from the k-mesh to the true extrema, and the spin–orbit shift", "the search could add or remove outer atoms, so the element that meets the contact needn't be the one that usually ends this face"], "electron_barrier_eV": 2.18, "hole_barrier_eV": 0.95, "hse06_band_gap_eV": 3.14, "interface_energy_J_per_m2": 1.55, "interface_energy_with_no_reservoir_J_per_m2": 1.91, "values_are": "means over the cells", "cells_without_a_result": 0, "barrier_standard_error_eV": 0.25, "barrier_standard_error_is": "from these cells' scatter", "chemical_potentials_against_the_elements_eV": {"Si": -0.36, "C": -0.36, "Y": -1.02, "Ge": -0.61}, "cells": [{"contact_face": "(11-21)", "contact_strains_percent": [3.0, -1.6], "area_angstrom2": 65.5, "formula": "C72Ge23Si72Y15", "electron_barrier_eV": 2.43, "hole_barrier_eV": 0.7, "interface_energy_J_per_m2": 1.54, "rough_electron_barrier_at_the_opposite_face_eV": 1.04, "k_mesh": [4, 4, 1], "largest_force_eV_per_angstrom": 0.111, "relaxation_settled": true, "thickest_mixed_layer_angstrom": 0.0, "contact_atoms": 38, "contact_atoms_over_3.6_angstrom_from_the_semiconductors": 24, "structure_from_the_learned_potential": {"lattice_angstrom": [[6.152, 5.327, 0.0], [-6.152, 5.327, 0.0], [3.528, -1.484, 36.006]], "species": ["Ge", "Ge", "Y", "Y", "Y", "Ge", "Ge", "Y", "Ge", "Y", "Y", "Ge", "Ge", "Ge", "Si", "Si", "Si", "Si", "Si", "Si", "Si", "Si", "C", "C", "C", "C", "C", "C", "C", "C", "Si", "Si", "Si", "Si", "Si", "Si", "Si", "Si", "C", "C", "C", "C", "C", "C", "C", "C", "Si", "Si", "Si", "Si", "Si", "Si", "Si", "Si", "C", "C", "C", "C", "C", "C", "C", "C", "Si", "Si", "Si", "Si", "Si", "Si", "Si", "Si", "C", "C", "C", "C", "C", "C", "C", "C", "Si", "Si", "Si", "Si", "Si", "Si", "Si", "Si", "C", "C", "C", "C", "C", "C", "C", "C", "Si", "Si", "Si", "Si", "Si", "Si", "Si", "Si", "C", "C", "C", "C", "C", "C", "C", "C", "Si", "Si", "Si", "Si", "Si", "Si", "Si", "Si", "C", "C", "C", "C", "C", "C", "C", "C", "Si", "Si", "Si", "Si", "Si", "Si", "Si", "Si", "C", "C", "C", "C", "C", "C", "C", "C", "Si", "Si", "Si", "Si", "Si", "Si", "Si", "Si", "C", "C", "C", "C", "C", "C", "C", "C", "Ge", "Ge", "Y", "Y", "Ge", "Ge", "Y", "Ge", "Y", "Y", "Y", "Ge", "Ge", "Ge", "Ge", "Ge", "Ge", "Ge", "Y", "Y", "Y", "Ge", "Ge", "Ge"], "cartesian_positions_angstrom": [[1.476, 3.448, -15.94], [-2.301, 3.471, -15.809], [-0.436, 1.073, -15.577], [-2.575, 6.487, -15.458], [1.712, 6.483, -15.342], [3.788, 4.225, -14.987], [-4.628, 4.231, -14.944], [1.489, 3.428, -13.144], [-0.321, 5.682, -12.968], [-0.395, 8.751, -12.875], [-2.647, 3.511, -12.86], [3.265, 5.845, -12.83], [-0.448, 1.264, -12.556], [-2.671, 6.622, -12.504], [1.555, 7.994, -10.563], [-0.013, 5.35, -10.454], [-0.021, 0.073, -10.378], [3.073, 5.33, -10.379], [1.545, 2.65, -10.384], [-3.05, 5.402, -10.357], [-1.622, 7.929, -10.347], [-1.451, 2.598, -10.345], [-0.021, 8.886, -9.915], [-3.042, 3.561, -9.9], [1.532, 6.242, -9.819], [0.018, 3.571, -9.756], [3.064, 3.562, -9.731], [-4.616, 6.209, -9.73], [4.592, 6.194, -9.683], [-1.511, 6.203, -9.677], [-0.007, 8.877, -7.923], [-3.064, 3.55, -7.919], [1.535, 6.226, -7.904], [0.007, 3.561, -7.864], [-4.615, 6.217, -7.849], [3.07, 3.556, -7.846], [-1.529, 6.211, -7.822], [4.608, 6.21, -7.821], [-4.613, 4.424, -7.297], [3.065, 7.115, -7.27], [0.01, 7.118, -7.268], [-1.542, 4.429, -7.25], [4.623, 4.428, -7.25], [1.536, 4.457, -7.252], [0.001, 1.782, -7.244], [-3.077, 7.105, -7.24], [0.002, 1.781, -5.346], [1.538, 4.448, -5.351], [-4.614, 4.434, -5.368], [-3.077, 7.106, -5.344], [4.62, 4.435, -5.348], [3.07, 7.111, -5.358], [-1.541, 4.435, -5.349], [0.006, 7.112, -5.357], [-4.614, 6.21, -4.729], [3.075, 3.555, -4.724], [-3.079, 3.553, -4.726], [-1.534, 6.217, -4.73], [0.004, 8.881, -4.725], [4.611, 6.216, -4.731], [0.002, 3.555, -4.723], [1.538, 6.221, -4.726], [-4.614, 6.215, -2.832], [3.076, 3.552, -2.832], [-3.076, 3.552, -2.832], [-1.538, 6.215, -2.832], [0.0, 8.879, -2.832], [4.614, 6.215, -2.832], [0.0, 3.552, -2.832], [1.538, 6.215, -2.832], [-3.076, 5.327, -2.209], [-1.538, 7.991, -2.209], [-1.538, 2.664, -2.209], [0.0, 5.327, -2.209], [1.538, 7.991, -2.209], [0.0, 0.0, -2.209], [1.538, 2.664, -2.209], [3.076, 5.327, -2.209], [-3.076, 5.327, -0.315], [-1.538, 7.991, -0.315], [-1.538, 2.664, -0.315], [0.0, 5.327, -0.315], [1.538, 7.991, -0.315], [0.0, 0.0, -0.315], [1.538, 2.664, -0.315], [3.076, 5.327, -0.315], [-4.614, 6.215, 0.315], [3.076, 3.552, 0.315], [-3.076, 3.552, 0.315], [-1.538, 6.215, 0.315], [0.0, 8.879, 0.315], [4.614, 6.215, 0.315], [0.0, 3.552, 0.315], [1.538, 6.215, 0.315], [-4.614, 6.215, 2.203], [3.076, 3.552, 2.203], [-3.076, 3.552, 2.203], [-1.538, 6.215, 2.203], [0.0, 8.879, 2.203], [4.614, 6.215, 2.203], [0.0, 3.552, 2.203], [1.538, 6.215, 2.203], [0.0, 1.776, 2.826], [1.538, 4.44, 2.826], [-4.614, 4.44, 2.826], [-3.076, 7.103, 2.826], [4.614, 4.44, 2.826], [3.076, 7.103, 2.826], [-1.538, 4.44, 2.826], [0.0, 7.103, 2.826], [-0.002, 1.774, 4.729], [1.537, 4.44, 4.728], [-4.613, 4.436, 4.728], [-3.076, 7.106, 4.726], [4.615, 4.44, 4.728], [3.075, 7.103, 4.728], [-1.54, 4.436, 4.728], [0.002, 7.102, 4.729], [-4.612, 6.213, 5.346], [3.075, 3.556, 5.353], [-3.076, 3.55, 5.358], [-1.54, 6.214, 5.347], [-0.0, 8.876, 5.354], [4.61, 6.214, 5.355], [-0.001, 3.549, 5.354], [1.541, 6.213, 5.355], [-4.61, 6.212, 7.241], [-1.543, 6.212, 7.242], [3.075, 3.56, 7.254], [1.546, 6.218, 7.26], [4.604, 6.217, 7.26], [0.001, 8.871, 7.259], [-0.004, 3.543, 7.258], [-3.077, 3.541, 7.266], [-1.55, 7.985, 7.85], [1.548, 2.658, 7.849], [0.001, 5.33, 7.843], [-0.002, 0.003, 7.844], [-3.077, 5.326, 7.866], [-1.538, 2.656, 7.871], [1.536, 7.984, 7.873], [3.074, 5.328, 7.906], [-1.563, 7.997, 9.759], [1.561, 2.668, 9.757], [0.012, 5.296, 9.742], [-0.013, 10.623, 9.744], [-3.077, 5.282, 9.784], [-1.529, 2.684, 9.813], [1.528, 8.01, 9.814], [3.076, 5.305, 9.868], [0.023, 3.547, 10.331], [-0.024, 8.875, 10.333], [-1.53, 6.199, 10.338], [-4.624, 6.199, 10.341], [-3.077, 3.542, 10.391], [4.634, 6.208, 10.4], [1.516, 6.206, 10.401], [3.075, 3.543, 10.469], [-1.236, 6.071, 12.326], [-4.912, 6.074, 12.335], [-1.014, 9.064, 12.49], [1.036, 3.745, 12.477], [-1.301, 1.293, 12.477], [1.307, 6.631, 12.484], [-3.068, 3.748, 12.797], [-3.069, 7.322, 13.815], [3.091, 5.92, 15.094], [-5.24, 5.874, 15.273], [-0.878, 5.881, 15.236], [1.196, 3.601, 15.614], [-1.153, 8.942, 15.647], [1.106, 8.169, 14.88], [-1.082, 2.828, 14.886], [-3.04, 3.922, 16.19], [1.326, 5.197, 17.6], [4.767, 5.21, 17.681], [-3.078, 8.054, 17.82], [0.91, 8.11, 17.926], [-0.846, 2.768, 17.947], [-5.017, 5.715, 18.243], [-1.198, 5.682, 18.162], [3.137, 6.877, 19.648]]}, "structure_relaxed_in_r2scan": {"lattice_angstrom": [[6.152, 5.327, 0.0], [-6.152, 5.327, 0.0], [3.504, -1.414, 35.982]], "species": ["Ge", "Ge", "Y", "Y", "Y", "Ge", "Ge", "Y", "Ge", "Y", "Y", "Ge", "Ge", "Ge", "Si", "Si", "Si", "Si", "Si", "Si", "Si", "Si", "C", "C", "C", "C", "C", "C", "C", "C", "Si", "Si", "Si", "Si", "Si", "Si", "Si", "Si", "C", "C", "C", "C", "C", "C", "C", "C", "Si", "Si", "Si", "Si", "Si", "Si", "Si", "Si", "C", "C", "C", "C", "C", "C", "C", "C", "Si", "Si", "Si", "Si", "Si", "Si", "Si", "Si", "C", "C", "C", "C", "C", "C", "C", "C", "Si", "Si", "Si", "Si", "Si", "Si", "Si", "Si", "C", "C", "C", "C", "C", "C", "C", "C", "Si", "Si", "Si", "Si", "Si", "Si", "Si", "Si", "C", "C", "C", "C", "C", "C", "C", "C", "Si", "Si", "Si", "Si", "Si", "Si", "Si", "Si", "C", "C", "C", "C", "C", "C", "C", "C", "Si", "Si", "Si", "Si", "Si", "Si", "Si", "Si", "C", "C", "C", "C", "C", "C", "C", "C", "Si", "Si", "Si", "Si", "Si", "Si", "Si", "Si", "C", "C", "C", "C", "C", "C", "C", "C", "Ge", "Ge", "Y", "Y", "Ge", "Ge", "Y", "Ge", "Y", "Y", "Y", "Ge", "Ge", "Ge", "Ge", "Ge", "Ge", "Ge", "Y", "Y", "Y", "Ge", "Ge", "Ge"], "cartesian_positions_angstrom": [[1.499, 3.441, -15.909], [-2.276, 3.491, -15.802], [-0.433, 1.072, -15.532], [-2.546, 6.504, -15.449], [1.698, 6.492, -15.33], [3.823, 4.216, -14.967], [-4.611, 4.23, -14.959], [1.528, 3.451, -13.116], [-0.323, 5.706, -12.942], [-0.346, 8.782, -12.856], [-2.668, 3.517, -12.844], [3.286, 5.87, -12.839], [-0.436, 1.315, -12.541], [-2.673, 6.63, -12.521], [1.549, 7.988, -10.588], [-0.014, 5.351, -10.431], [-0.015, 0.07, -10.38], [3.071, 5.326, -10.379], [1.529, 2.645, -10.39], [-3.068, 5.397, -10.372], [-1.639, 7.923, -10.363], [-1.448, 2.59, -10.348], [-0.032, 8.878, -9.925], [-3.041, 3.552, -9.907], [1.533, 6.233, -9.811], [0.006, 3.569, -9.748], [3.058, 3.559, -9.734], [-4.62, 6.207, -9.724], [4.593, 6.186, -9.681], [-1.525, 6.197, -9.682], [-0.015, 8.876, -7.928], [-3.061, 3.547, -7.921], [1.534, 6.226, -7.904], [0.002, 3.56, -7.861], [-4.617, 6.215, -7.854], [3.068, 3.556, -7.851], [-1.533, 6.207, -7.83], [4.605, 6.205, -7.824], [-4.615, 4.421, -7.3], [3.067, 7.113, -7.266], [0.005, 7.115, -7.268], [-1.545, 4.43, -7.243], [4.619, 4.427, -7.243], [1.535, 4.455, -7.249], [-0.002, 1.779, -7.242], [-3.08, 7.104, -7.239], [0.0, 1.778, -5.347], [1.536, 4.447, -5.351], [-4.615, 4.428, -5.369], [-3.079, 7.104, -5.346], [4.618, 4.433, -5.347], [3.07, 7.11, -5.357], [-1.543, 4.434, -5.348], [0.004, 7.111, -5.358], [-4.615, 6.207, -4.734], [3.074, 3.553, -4.726], [-3.08, 3.552, -4.728], [-1.535, 6.217, -4.732], [0.003, 8.88, -4.728], [4.61, 6.216, -4.732], [-0.0, 3.553, -4.725], [1.536, 6.22, -4.73], [-4.614, 6.215, -2.832], [3.076, 3.552, -2.832], [-3.076, 3.552, -2.832], [-1.538, 6.215, -2.832], [0.0, 8.879, -2.832], [4.614, 6.215, -2.832], [0.0, 3.552, -2.832], [1.538, 6.215, -2.832], [-3.076, 5.327, -2.209], [-1.538, 7.991, -2.209], [-1.538, 2.664, -2.209], [0.0, 5.327, -2.209], [1.538, 7.991, -2.209], [0.0, 0.0, -2.209], [1.538, 2.664, -2.209], [3.076, 5.327, -2.209], [-3.076, 5.327, -0.315], [-1.538, 7.991, -0.315], [-1.538, 2.664, -0.315], [0.0, 5.327, -0.315], [1.538, 7.991, -0.315], [0.0, 0.0, -0.315], [1.538, 2.664, -0.315], [3.076, 5.327, -0.315], [-4.614, 6.215, 0.315], [3.076, 3.552, 0.315], [-3.076, 3.552, 0.315], [-1.538, 6.215, 0.315], [0.0, 8.879, 0.315], [4.614, 6.215, 0.315], [0.0, 3.552, 0.315], [1.538, 6.215, 0.315], [-4.614, 6.215, 2.203], [3.076, 3.552, 2.203], [-3.076, 3.552, 2.203], [-1.538, 6.215, 2.203], [0.0, 8.879, 2.203], [4.614, 6.215, 2.203], [0.0, 3.552, 2.203], [1.538, 6.215, 2.203], [0.0, 1.776, 2.826], [1.538, 4.44, 2.826], [-4.614, 4.44, 2.826], [-3.076, 7.103, 2.826], [4.614, 4.44, 2.826], [3.076, 7.103, 2.826], [-1.538, 4.44, 2.826], [0.0, 7.103, 2.826], [-0.002, 1.772, 4.728], [1.537, 4.438, 4.728], [-4.613, 4.433, 4.728], [-3.076, 7.102, 4.726], [4.615, 4.438, 4.728], [3.076, 7.1, 4.728], [-1.539, 4.434, 4.728], [0.002, 7.099, 4.729], [-4.613, 6.211, 5.348], [3.076, 3.554, 5.354], [-3.076, 3.548, 5.357], [-1.539, 6.211, 5.349], [-0.001, 8.874, 5.354], [4.61, 6.211, 5.355], [0.0, 3.546, 5.353], [1.541, 6.21, 5.355], [-4.609, 6.204, 7.238], [-1.545, 6.206, 7.24], [3.076, 3.558, 7.248], [1.543, 6.213, 7.254], [4.608, 6.215, 7.254], [0.006, 8.867, 7.252], [-0.006, 3.54, 7.25], [-3.076, 3.536, 7.26], [-1.551, 7.982, 7.852], [1.55, 2.654, 7.85], [-0.001, 5.324, 7.846], [-0.001, -0.002, 7.848], [-3.077, 5.321, 7.873], [-1.537, 2.652, 7.874], [1.537, 7.976, 7.874], [3.076, 5.326, 7.908], [-1.56, 7.984, 9.746], [1.558, 2.65, 9.741], [0.006, 5.286, 9.735], [-0.008, 10.615, 9.738], [-3.078, 5.269, 9.783], [-1.535, 2.674, 9.797], [1.534, 7.999, 9.796], [3.078, 5.306, 9.848], [0.017, 3.534, 10.344], [-0.017, 8.863, 10.337], [-1.528, 6.19, 10.348], [-4.625, 6.188, 10.357], [-3.076, 3.525, 10.394], [4.637, 6.204, 10.411], [1.512, 6.196, 10.413], [3.075, 3.54, 10.489], [-1.207, 6.032, 12.309], [-4.957, 6.058, 12.325], [-1.092, 9.036, 12.424], [1.201, 3.772, 12.367], [-1.352, 1.252, 12.452], [1.309, 6.641, 12.454], [-3.085, 3.792, 12.758], [-3.068, 7.212, 13.795], [3.105, 5.976, 15.098], [-5.272, 5.88, 15.263], [-0.845, 5.878, 15.203], [1.209, 3.615, 15.573], [-1.16, 8.955, 15.615], [1.09, 8.2, 14.833], [-1.057, 2.851, 14.791], [-3.036, 3.899, 16.072], [1.272, 5.248, 17.54], [4.801, 5.272, 17.646], [-3.078, 8.119, 17.827], [0.909, 8.177, 17.954], [-0.842, 2.841, 17.955], [-4.995, 5.784, 18.243], [-1.212, 5.764, 18.161], [3.139, 6.931, 19.602]]}}, {"contact_face": "(10-10)", "contact_strains_percent": [2.2, -2.5], "area_angstrom2": 57.4, "formula": "C63Ge29Si62Y21", "electron_barrier_eV": 1.93, "hole_barrier_eV": 1.2, "interface_energy_J_per_m2": 1.55, "rough_electron_barrier_at_the_opposite_face_eV": 1.67, "k_mesh": [4, 4, 1], "largest_force_eV_per_angstrom": 0.102, "relaxation_settled": true, "thickest_mixed_layer_angstrom": 0.0, "contact_atoms": 50, "contact_atoms_over_3.6_angstrom_from_the_semiconductors": 38, "structure_from_the_learned_potential": {"lattice_angstrom": [[6.152, 5.327, 0.0], [-7.689, 2.664, 0.0], [-2.251, 1.68, 41.874]], "species": ["Ge", "Ge", "Ge", "Ge", "Y", "Y", "Y", "Y", "Ge", "Ge", "Ge", "Y", "Si", "Si", "Si", "Si", "Si", "Si", "C", "C", "C", "C", "C", "C", "C", "Si", "Si", "Si", "Si", "Si", "Si", "Si", "C", "C", "C", "C", "C", "C", "C", "Si", "Si", "Si", "Si", "Si", "Si", "Si", "C", "C", "C", "C", "C", "C", "C", "Si", "Si", "Si", "Si", "Si", "Si", "Si", "C", "C", "C", "C", "C", "C", "C", "Si", "Si", "Si", "Si", "Si", "Si", "Si", "C", "C", "C", "C", "C", "C", "C", "Si", "Si", "Si", "Si", "Si", "Si", "Si", "C", "C", "C", "C", "C", "C", "C", "Si", "Si", "Si", "Si", "Si", "Si", "Si", "C", "C", "C", "C", "C", "C", "C", "Si", "Si", "Si", "Si", "Si", "Si", "Si", "C", "C", "C", "C", "C", "C", "C", "Si", "Si", "Si", "Si", "Si", "Si", "Si", "C", "C", "C", "C", "C", "C", "C", "Y", "Y", "Ge", "Y", "Y", "Ge", "Ge", "Ge", "Ge", "Ge", "Y", "Y", "Y", "Y", "Ge", "Ge", "Ge", "Ge", "Y", "Y", "Ge", "Ge", "Ge", "Ge", "Ge", "Ge", "Y", "Y", "Y", "Y", "Ge", "Ge", "Ge", "Ge", "Y", "Y", "Ge", "Ge"], "cartesian_positions_angstrom": [[1.32, 1.82, -15.269], [-2.433, 3.188, -15.271], [2.868, 6.08, -15.044], [-1.072, 7.295, -14.725], [0.153, 4.532, -14.808], [-3.698, 5.85, -14.724], [-4.808, 2.653, -13.312], [-1.042, 1.204, -13.035], [2.49, 5.044, -12.81], [1.618, 2.658, -12.803], [-2.224, 3.94, -12.638], [-0.018, 5.354, -11.184], [-7.637, 2.657, -10.431], [1.508, 2.622, -10.327], [3.039, 5.327, -10.351], [-1.558, 2.746, -10.332], [-3.046, 5.312, -10.322], [-4.596, 2.633, -10.322], [-1.537, 0.91, -9.932], [3.066, 3.529, -9.819], [-1.624, 6.285, -9.76], [0.004, 3.474, -9.754], [-6.133, 3.532, -9.724], [1.621, 6.234, -9.711], [-3.093, 3.567, -9.689], [0.001, 3.563, -7.903], [-1.529, 6.22, -7.916], [1.537, 6.205, -7.887], [-1.536, 0.898, -7.905], [3.077, 3.551, -7.868], [-6.152, 3.548, -7.847], [-3.076, 3.555, -7.814], [4.613, 4.451, -7.275], [1.54, 4.431, -7.256], [-0.008, 1.778, -7.259], [0.002, 7.098, -7.254], [-1.529, 4.454, -7.254], [-3.069, 1.77, -7.244], [-4.618, 4.448, -7.234], [-0.006, 1.776, -5.358], [1.537, 4.438, -5.358], [-4.615, 4.445, -5.342], [4.614, 4.447, -5.363], [-3.07, 1.772, -5.35], [-1.532, 4.448, -5.357], [-0.001, 7.101, -5.358], [-6.154, 3.552, -4.723], [3.078, 3.557, -4.722], [-3.073, 3.554, -4.724], [-1.54, 6.22, -4.724], [-1.536, 0.887, -4.718], [-0.0, 3.552, -4.723], [1.538, 6.214, -4.724], [-6.152, 3.552, -2.832], [3.076, 3.552, -2.832], [-3.076, 3.552, -2.832], [-1.538, 6.215, -2.832], [-1.538, 0.888, -2.832], [0.0, 3.552, -2.832], [1.538, 6.215, -2.832], [-4.614, 2.664, -2.209], [-3.076, 5.327, -2.209], [-1.538, 2.664, -2.209], [0.0, 5.327, -2.209], [0.0, 0.0, -2.209], [1.538, 2.664, -2.209], [3.076, 5.327, -2.209], [-4.614, 2.664, -0.315], [-3.076, 5.327, -0.315], [-1.538, 2.664, -0.315], [0.0, 5.327, -0.315], [0.0, 0.0, -0.315], [1.538, 2.664, -0.315], [3.076, 5.327, -0.315], [-6.152, 3.552, 0.315], [3.076, 3.552, 0.315], [-3.076, 3.552, 0.315], [-1.538, 6.215, 0.315], [-1.538, 0.888, 0.315], [0.0, 3.552, 0.315], [1.538, 6.215, 0.315], [-6.152, 3.552, 2.203], [3.076, 3.552, 2.203], [-3.076, 3.552, 2.203], [-1.538, 6.215, 2.203], [-1.538, 0.888, 2.203], [0.0, 3.552, 2.203], [1.538, 6.215, 2.203], [0.0, 1.776, 2.826], [1.538, 4.44, 2.826], [-4.614, 4.44, 2.826], [4.614, 4.44, 2.826], [-3.076, 1.776, 2.826], [-1.538, 4.44, 2.826], [0.0, 7.103, 2.826], [0.004, 1.774, 4.725], [1.536, 4.439, 4.725], [-4.613, 4.436, 4.726], [4.615, 4.441, 4.722], [-3.075, 1.775, 4.725], [-1.542, 4.44, 4.726], [-0.002, 7.104, 4.726], [-6.149, 3.548, 5.362], [3.078, 3.551, 5.344], [-3.077, 3.547, 5.359], [-1.541, 6.216, 5.357], [-1.534, 0.889, 5.351], [-0.005, 3.551, 5.35], [1.536, 6.217, 5.353], [3.079, 3.547, 7.231], [1.537, 6.221, 7.244], [-0.01, 3.545, 7.241], [-1.527, 0.888, 7.244], [-1.549, 6.219, 7.254], [-3.076, 3.539, 7.257], [-6.148, 3.546, 7.265], [3.082, 5.327, 7.831], [1.536, 2.673, 7.832], [-0.009, 5.325, 7.847], [-3.081, 5.312, 7.862], [-1.542, 2.656, 7.877], [-7.689, 2.663, 7.88], [-4.606, 2.658, 7.903], [3.08, 5.333, 9.713], [-0.007, 5.333, 9.733], [1.557, 2.701, 9.727], [-3.112, 5.303, 9.776], [-1.536, 2.611, 9.801], [-7.652, 2.675, 9.812], [-4.615, 2.716, 9.842], [1.545, 6.207, 10.352], [3.068, 3.573, 10.379], [-1.571, 6.214, 10.394], [-6.141, 3.612, 10.386], [-0.001, 3.526, 10.39], [-1.536, 0.863, 10.434], [-3.036, 3.537, 10.497], [-1.331, 4.581, 12.121], [4.344, 4.579, 12.207], [1.412, 5.422, 12.246], [0.966, 2.05, 12.497], [-3.574, 2.529, 12.868], [-0.296, 7.08, 13.12], [-4.324, 5.114, 14.167], [-1.715, 0.939, 14.784], [-0.874, 3.287, 14.702], [-5.48, 2.589, 15.198], [1.714, 4.966, 15.095], [-1.964, 6.308, 15.411], [-3.19, 2.919, 16.87], [0.574, 1.606, 16.938], [-0.536, 4.403, 17.088], [3.249, 3.048, 16.876], [0.308, 6.826, 17.519], [4.089, 5.482, 17.307], [-2.187, 6.033, 19.033], [1.722, 4.691, 19.026], [-1.131, 2.781, 19.054], [-4.93, 4.21, 19.006], [0.29, 6.875, 20.571], [4.136, 5.549, 20.562], [-0.559, 4.41, 21.009], [3.274, 3.062, 21.036], [0.628, 1.584, 21.149], [-3.247, 2.93, 21.157], [-2.095, 6.248, 22.88], [1.775, 4.904, 22.879], [-5.577, 2.368, 23.039], [-1.722, 1.07, 22.967], [-4.723, 4.844, 23.482], [-0.866, 3.546, 23.435], [0.496, 1.373, 24.98], [-3.281, 2.686, 24.976], [-0.01, 5.961, 24.996], [3.906, 4.921, 25.016]]}, "structure_relaxed_in_r2scan": {"lattice_angstrom": [[6.152, 5.327, 0.0], [-7.689, 2.664, 0.0], [-2.217, 1.678, 41.875]], "species": ["Ge", "Ge", "Ge", "Ge", "Y", "Y", "Y", "Y", "Ge", "Ge", "Ge", "Y", "Si", "Si", "Si", "Si", "Si", "Si", "C", "C", "C", "C", "C", "C", "C", "Si", "Si", "Si", "Si", "Si", "Si", "Si", "C", "C", "C", "C", "C", "C", "C", "Si", "Si", "Si", "Si", "Si", "Si", "Si", "C", "C", "C", "C", "C", "C", "C", "Si", "Si", "Si", "Si", "Si", "Si", "Si", "C", "C", "C", "C", "C", "C", "C", "Si", "Si", "Si", "Si", "Si", "Si", "Si", "C", "C", "C", "C", "C", "C", "C", "Si", "Si", "Si", "Si", "Si", "Si", "Si", "C", "C", "C", "C", "C", "C", "C", "Si", "Si", "Si", "Si", "Si", "Si", "Si", "C", "C", "C", "C", "C", "C", "C", "Si", "Si", "Si", "Si", "Si", "Si", "Si", "C", "C", "C", "C", "C", "C", "C", "Si", "Si", "Si", "Si", "Si", "Si", "Si", "C", "C", "C", "C", "C", "C", "C", "Y", "Y", "Ge", "Y", "Y", "Ge", "Ge", "Ge", "Ge", "Ge", "Y", "Y", "Y", "Y", "Ge", "Ge", "Ge", "Ge", "Y", "Y", "Ge", "Ge", "Ge", "Ge", "Ge", "Ge", "Y", "Y", "Y", "Y", "Ge", "Ge", "Ge", "Ge", "Y", "Y", "Ge", "Ge"], "cartesian_positions_angstrom": [[1.292, 1.806, -15.23], [-2.447, 3.183, -15.132], [2.868, 6.05, -15.079], [-1.099, 7.28, -14.684], [0.137, 4.536, -14.815], [-3.714, 5.863, -14.711], [-4.836, 2.637, -13.319], [-1.056, 1.192, -12.968], [2.451, 5.073, -12.812], [1.661, 2.663, -12.8], [-2.207, 3.946, -12.621], [-0.015, 5.36, -11.142], [-7.608, 2.657, -10.452], [1.506, 2.603, -10.303], [3.037, 5.319, -10.327], [-1.568, 2.742, -10.317], [-3.047, 5.305, -10.272], [-4.594, 2.629, -10.413], [-1.53, 0.9, -9.959], [3.066, 3.518, -9.823], [-1.631, 6.288, -9.757], [-0.0, 3.459, -9.755], [-6.118, 3.529, -9.717], [1.632, 6.241, -9.71], [-3.093, 3.562, -9.691], [0.001, 3.562, -7.896], [-1.525, 6.219, -7.905], [1.542, 6.205, -7.891], [-1.532, 0.898, -7.897], [3.079, 3.544, -7.861], [-6.148, 3.547, -7.852], [-3.077, 3.55, -7.821], [4.615, 4.45, -7.275], [1.543, 4.43, -7.256], [-0.006, 1.776, -7.257], [0.007, 7.098, -7.253], [-1.531, 4.449, -7.251], [-3.065, 1.77, -7.243], [-4.614, 4.443, -7.23], [-0.006, 1.776, -5.356], [1.539, 4.436, -5.357], [-4.613, 4.444, -5.34], [4.613, 4.447, -5.359], [-3.069, 1.772, -5.349], [-1.532, 4.446, -5.356], [0.001, 7.101, -5.358], [-6.154, 3.552, -4.726], [3.079, 3.556, -4.723], [-3.072, 3.552, -4.724], [-1.54, 6.22, -4.727], [-1.536, 0.887, -4.719], [0.001, 3.552, -4.724], [1.539, 6.213, -4.726], [-6.152, 3.552, -2.832], [3.076, 3.552, -2.832], [-3.076, 3.552, -2.832], [-1.538, 6.215, -2.832], [-1.538, 0.888, -2.832], [0.0, 3.552, -2.832], [1.538, 6.215, -2.832], [-4.614, 2.664, -2.209], [-3.076, 5.327, -2.209], [-1.538, 2.664, -2.209], [0.0, 5.327, -2.209], [0.0, 0.0, -2.209], [1.538, 2.664, -2.209], [3.076, 5.327, -2.209], [-4.614, 2.664, -0.315], [-3.076, 5.327, -0.315], [-1.538, 2.664, -0.315], [0.0, 5.327, -0.315], [0.0, 0.0, -0.315], [1.538, 2.664, -0.315], [3.076, 5.327, -0.315], [-6.152, 3.552, 0.315], [3.076, 3.552, 0.315], [-3.076, 3.552, 0.315], [-1.538, 6.215, 0.315], [-1.538, 0.888, 0.315], [0.0, 3.552, 0.315], [1.538, 6.215, 0.315], [-6.152, 3.552, 2.203], [3.076, 3.552, 2.203], [-3.076, 3.552, 2.203], [-1.538, 6.215, 2.203], [-1.538, 0.888, 2.203], [0.0, 3.552, 2.203], [1.538, 6.215, 2.203], [0.0, 1.776, 2.826], [1.538, 4.44, 2.826], [-4.614, 4.44, 2.826], [4.614, 4.44, 2.826], [-3.076, 1.776, 2.826], [-1.538, 4.44, 2.826], [0.0, 7.103, 2.826], [-0.002, 1.772, 4.722], [1.533, 4.438, 4.721], [-4.618, 4.435, 4.721], [4.611, 4.439, 4.718], [-3.078, 1.774, 4.722], [-1.546, 4.438, 4.722], [-0.006, 7.101, 4.723], [-6.154, 3.545, 5.36], [3.074, 3.549, 5.342], [-3.083, 3.546, 5.357], [-1.546, 6.214, 5.356], [-1.539, 0.885, 5.351], [-0.01, 3.55, 5.347], [1.532, 6.214, 5.355], [3.072, 3.545, 7.223], [1.531, 6.218, 7.243], [-0.021, 3.545, 7.232], [-1.539, 0.885, 7.24], [-1.558, 6.216, 7.248], [-3.084, 3.536, 7.25], [-6.157, 3.54, 7.255], [3.073, 5.32, 7.842], [1.528, 2.672, 7.821], [-0.019, 5.324, 7.852], [-3.092, 5.311, 7.867], [-1.55, 2.652, 7.872], [-7.702, 2.659, 7.88], [-4.614, 2.652, 7.902], [3.06, 5.323, 9.721], [-0.015, 5.332, 9.729], [1.542, 2.688, 9.691], [-3.129, 5.3, 9.773], [-1.551, 2.614, 9.786], [-7.669, 2.682, 9.801], [-4.627, 2.704, 9.827], [1.53, 6.191, 10.377], [3.039, 3.556, 10.399], [-1.587, 6.218, 10.415], [-6.152, 3.604, 10.372], [-0.015, 3.52, 10.386], [-1.562, 0.87, 10.438], [-3.054, 3.542, 10.49], [-1.345, 4.562, 12.1], [4.376, 4.581, 12.173], [1.409, 5.387, 12.267], [1.117, 2.147, 12.415], [-3.568, 2.487, 12.769], [-0.257, 7.073, 13.164], [-4.25, 5.113, 14.196], [-1.691, 0.987, 14.782], [-0.803, 3.294, 14.723], [-5.453, 2.68, 15.189], [1.738, 5.009, 15.086], [-1.918, 6.375, 15.429], [-3.154, 2.935, 16.825], [0.592, 1.642, 16.937], [-0.509, 4.425, 17.084], [3.257, 3.077, 16.886], [0.334, 6.82, 17.536], [4.101, 5.488, 17.332], [-2.177, 6.031, 19.048], [1.721, 4.658, 19.038], [-1.15, 2.75, 19.079], [-4.921, 4.216, 19.01], [0.295, 6.878, 20.594], [4.134, 5.592, 20.521], [-0.534, 4.405, 21.012], [3.297, 3.064, 21.043], [0.646, 1.572, 21.178], [-3.256, 2.934, 21.179], [-2.095, 6.266, 22.882], [1.8, 4.929, 22.868], [-5.563, 2.35, 23.079], [-1.688, 1.074, 22.956], [-4.744, 4.826, 23.427], [-0.875, 3.576, 23.42], [0.503, 1.397, 24.997], [-3.257, 2.717, 24.99], [-0.039, 5.887, 24.976], [3.908, 4.997, 25.035]]}}], "notes_on_the_results": {"notes": ["the search could add or remove atoms at the chemical potentials given, as if from a reservoir, and the interface energy includes what that gained; had the two crystals been their only source, with pure elements left over, the same cells would give 1.91 J/m², or less if those elements reacted in turn"]}, "run_times": ["structure search with the learned potential PET-MAD, 2 runs (175 to 182 atoms): 593 to 891 s each on 16 vCPUs (AMD EPYC, Intel Xeon).", "r²SCAN relaxation in our DFT code, 2 runs (175 to 182 atoms): 86 to 91 s each on 16 vCPUs (AMD EPYC).", "r²SCAN single point in our DFT code (182 atoms): 737 s on 16 vCPUs (AMD EPYC).", "r²SCAN single point in our DFT code (175 atoms): 160 s on 16 vCPUs (AMD EPYC)."]}